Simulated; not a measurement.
{"formula": "YbAl2", "space_group": "Fd-3m", "property": "relaxed structure and ground state", "method": {"name": "BEEF-vdW", "program": "VASP 6.6.1", "in_general": "The crystal is relaxed with density functional theory in VASP, a plane-wave PAW code, using BEEF-vdW, a nonlocal van der Waals functional that was trained on molecules, solids and surfaces, with spin. DFT starts from a learned potential's guess (PET-MAD or PET-OMat) where that lies near the starting structure, and from the starting structure too where the guess goes far. A few collinear magnetic orders are tried wherever a moment survives, and the relaxation keeps the starting symmetry unless such an order lowers it. All this is at 0 K, for perfectly ordered crystals, without zero-point energy, spin–orbit coupling or a Hubbard U. VASP gives the energies, forces and stresses, and our own optimiser moves the atoms and the cell, with the stress corrected for the finite cutoff."}, "notes": ["Yb's 4f electrons are in the valence. Functionals often place such levels poorly, and we haven't tested BEEF-vdW on them."], "values": {"volume_Å3_per_atom": 20.41, "density_g_per_cm3": 6.16, "formation_energy_eV_per_atom": -0.4, "band_gap_eV": 0.0, "magnetic_order": "none"}, "structure": {"origin_choice": 2, "cell": {"a": 7.883}, "sites": [["Yb", "8a", 0.125, 0.125, 0.125], ["Al", "16d", 0.5, 0.5, 0.5]], "relaxed_in": "BEEF-vdW", "starting_structure": "a calculated one from the Materials Project", "before_relaxation": {"space_group": "Fd-3m", "origin_choice": 2, "cell": {"a": 7.973}, "sites": [["Yb", "8a", 0.125, 0.125, 0.125], ["Al", "16d", 0.5, 0.5, 0.5]]}}, "notes_on_the_results": {"notes": ["Relaxed YbAl₂: space group Fd-3m, 6 atoms in the primitive cell, 20.41 Å³ per atom, 6.16 g/cm³", "Neighbours: Yb has 12 Al at 3.27 Å and 4 Yb at 3.41 Å. Al has 6 Al at 2.79 Å and 6 Yb at 3.27 Å [icosahedron].", "Formation energy: −0.400 eV per atom, from fcc Yb (space group Fm-3m) and fcc Al (space group Fm-3m).", "Magnetism: no moments. No lower state came from starting with parallel spins.", "Band gap (BEEF-vdW): none, so it is a metal. The density of states at the Fermi level, averaged over about 0.1 eV, is 0.81 per eV per atom."]}, "run_times": {"this_calculation": ["VASP, BEEF-vdW single point, 4 runs (6 atoms): from 48 s (6×6×6 k-mesh, spin-polarised, light settings) to 89 s (4×4×4 k-mesh, spin-polarised, light settings) on 16 vCPUs (AMD EPYC), summing to 4.1 min.", "The learned potential PET-OMat, finite-difference Hessian to precondition DFT's relaxation (6 atoms): 8 s on 4 vCPUs (AMD EPYC).", "VASP, BEEF-vdW relaxation (6 atoms, 5×5×5 k-mesh, 3 steps): 2.5 min on 16 vCPUs (AMD EPYC).", "VASP, BEEF-vdW single point with band energies (6 atoms, 7×7×7 k-mesh, bands at 45 k-points): 60 s on 16 vCPUs (AMD EPYC).", "Together these used 2.0 vCPU-hours."]}}